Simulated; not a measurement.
{"formula": "UFe5Si3", "space_group": "P4/mmm", "property": "orbital make-up of the electronic states", "method": {"name": "r²SCAN, with Löwdin's projections of the states", "program": "our DFT code", "known_error": "In our tests on 61 crystals, our DFT code and VASP agreed within 0.05 eV on a centre and 1 point on a share nine times in ten, but another choice of orbitals often changes a share by 10 to 60% of itself, and typically moves a centre by 0.1 eV, or by 0.3 for an early metal's d and 0.7 for a metal's p."}, "notes": ["Our DFT code projects the states on free atoms' orbitals, made orthogonal by Löwdin's method, and our own script averages over energy, so counts and shares are approximate.", "A shell's centre is the mean energy of the middle 80% of its filled states, over all its element's atoms, and its marks are the means around their 10% and 90% points. Its count includes its share of the bonds, so a formally empty shell has one too.", "Energies are from the Fermi level, and states are counted down to −12 eV, or −17 for U 6d and Si 3p. A shell may have gaps between its marks, so its centre is a mean and needn't be a level. Weight in a distant band can pull a mark far out, and the centre too.", "In reality the 5f states of U are much changed by spin–orbit coupling and by correlation, which are left out, so their figures are only a rough guide.", "Densities of states are of both spins, and are converged to about 5%, except beside narrow peaks and in dips. Those at the Fermi level are averaged over about 0.1 eV, so beside a steep edge they take in its tail.", "The rest of the states lies in shells that aren't named, such as most elements' outer s, or in no orbital, as between the atoms. Most metals' empty p shells aren't projected on, so their neighbours' counts and shares take in part of that weight.", "The d shell of U is wide enough to take in part of the neighbours' states, so its weight in the filled states and at the Fermi level can be too high.", "The remaining notes are on the crystal's structure and ground state.", "r²SCAN puts the magnetic metals Cr, Fe and Co too low in energy beside many of their compounds, so one that has been made can seem unstable, most of all where that element is among its competing phases.", "A partly filled 5f shell has several states in r²SCAN, and a calculation can end in one that is up to 0.1 eV per atom above the lowest, with another gap and another ranking of the magnetic orders. In our tests, r²SCAN's volumes for metals with moments on uranium ran from 4% too small to 7% too large.", "DFT can miss strong correlation in the 5f bands of uranium, so the real states at the Fermi level may be quite different.", "r²SCAN can give a metal moments that are too large, or that the real one lacks, and can choose the wrong order."], "caution": "The crystal's structure or ground state is in some doubt; see the notes after the results.", "values": {"filled_shells": {"U 6d": {"electrons_per_atom": 3.1, "centre_eV": -3.16, "lower_mark_eV": -8.5, "upper_mark_eV": -0.5}, "U 5f": {"electrons_per_atom": 2.9, "centre_eV": -0.78, "lower_mark_eV": -2.5, "upper_mark_eV": -0.3}, "Fe 3d": {"electrons_per_atom": 6.8, "centre_eV": -2.6, "lower_mark_eV": -4.8, "upper_mark_eV": -0.7}, "Si 3p": {"electrons_per_atom": 3.0, "centre_eV": -3.99, "lower_mark_eV": -6.7, "upper_mark_eV": -1.3}}, "states_at_the_fermi_level_per_eV_per_atom": 0.69, "mean_states_per_eV_per_atom_in_ranges_from_the_fermi_level": {"−1.5 to 0 eV": 0.92, "−0.3 to 0 eV": 0.78, "0 to 0.3 eV": 0.73, "0 to 1.5 eV": 0.88}, "shares_at_the_fermi_level_percent": {"Fe 3d": 65, "U 5f": 10, "U 6d": 9, "Si 3p": 9, "the rest": 7}, "states_at_the_fermi_level_per_eV_per_atom_of_its_element": {"U 6d": 0.57, "U 5f": 0.62, "Fe 3d": 0.81, "Si 3p": 0.18}}, "structure": {"cell": {"a": 3.948, "c": 7.805}, "sites": [["U", "1a", 0, 0, 0], ["Fe", "1d", 0.5, 0.5, 0.5], ["Fe", "4i", 0, 0.5, 0.3124], ["Si", "1b", 0, 0, 0.5], ["Si", "2h", 0.5, 0.5, 0.1517]], "relaxed_in": "r²SCAN", "starting_structure": "a calculated one from the Materials Project"}, "ground_state": {"method": "r²SCAN", "program": "our DFT code", "energy_above_hull_meV_per_atom": 18, "magnetic_order": "ferrimagnetic"}, "notes_on_the_results": {"notes": ["Within 1.5 eV of the Fermi level the density of states, per eV and atom and averaged over about 0.1 eV, is highest (1.54) at +1.45 eV. Within 1.5 eV of the Fermi level it is lowest (0.47) at −1.25 eV.", "The remaining notes are on the crystal's structure and ground state.", "The ground state's moments on uranium are the spins alone, without the orbital moments that spin–orbit coupling brings. The real moments on uranium, and their order, may be quite different, and in many such metals they vanish."]}, "run_times": {"this_property": ["Our DFT code, r²SCAN single point with density of states (9 atoms, 405 k-points, 2,601-point k-mesh for the density of states, spin-polarised): 2.7 min on 4 vCPUs (Intel Xeon)."]}}